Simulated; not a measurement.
{"formula": "Ag2SnSeS2", "space_group": "Cmc2_1", "property": "lattice thermal conductivity", "of": {"temperature_K": 600}, "method": {"name": "the phonons' Boltzmann equation with three-phonon, four-phonon and isotope scattering, and wave-like tunnelling between branches, on forces from r²SCAN+rVV10", "program": "The DFT code, phono3py 4.13 and FourPhonon 1.3, with our own scripts for the force constants", "known_error": "In our tests near 300 K, some in PBEsol, crystals that were too anharmonic for this method or had imaginary modes came out at 0.3 to 4 times the measured value."}, "notes": ["Se and S are ordered here on sites with like surroundings, over which a real sample may mix them at random. The conductivity is the ordered model's. Scattering by disorder is left out, so the disordered alloy's may be several times lower, above all where it mixes unlike masses.", "Wavevectors q are in the reciprocal axes of the conventional cell.", "The values leave out spin–orbit coupling.", "The remaining notes are on the crystal's structure and ground state.", "r²SCAN+rVV10 puts Cu's and Ag's filled d levels too high, so such a compound's gap is typically 0.6 to 1.1 eV too narrow, and can close."], "caution": "Some of these results are doubtful; see the notes after them.", "structure": {"cell": {"a": 12.276, "b": 7.176, "c": 6.844}, "sites": [["Ag", "8b", 0.174, 0.1447, 0], ["Sn", "4a", 0, 0.3287, 0.4623], ["Se", "4a", 0, 0.3275, 0.8449], ["S", "8b", 0.164, 0.1797, 0.3644]], "relaxed_in": "r²SCAN+rVV10", "starting_structure": "a calculated one from the Alexandria database"}, "values": {"conductivity_W_per_m_K": null}, "ground_state": {"method": "r²SCAN+rVV10", "program": "dft", "energy_above_hull_meV_per_atom": 40, "magnetic_order": "none"}, "notes_on_the_results": {"notes": ["The conductivity isn't settled, since in displacements as large as thermal motion's at 600 K the cubic forces are 34.7% of the harmonic ones, and we trust force constants of the lattice at rest only up to 30%. The fitted force constants give no imaginary phonon.", "Its phonons' widths are on average 53.9% of their frequencies, counting none as over 100%, where we trust this perturbation theory only up to 8%. Without four-phonon scattering, whose calculated rates are unsure once they are so high, the mean width would be 22.7%. The solution itself came to 0.36 W/(m K), as a mean over directions. That and the figures below may be far off, and count as no values. In our tests, crystals that were too anharmonic mostly came out at 0.4 to 0.9 times their measured conductivities, but CuI at 4 times. The force constants were fitted to the forces in 118 randomly displaced supercells, with Born charges found by perturbation theory with r²SCAN.", "By direction, the solution came to 0.34 W/(m K) along a, 0.37 along b and 0.38 along c.", "The heat capacity is 1.62 MJ/(m³ K). In displacements as large as classical thermal motion's, the cubic forces are 35% of the harmonic ones. The strongest bonds set that figure, which says little of a loosely held atom. Over all the modes, most of which carry little heat, the phonons' widths are on average 53.9% of their frequencies, and would be 22.7% without four-phonon scattering. Four-phonon collisions make 55% of the scattering of those that carry the heat.", "Half of the heat is carried by phonons below 67 cm⁻¹, and nine tenths below 189, in a spectrum that reaches 381 and whose widest gap runs from 251 to 342. Half is carried by free paths of over 0.35 nm, in modes that hold 1.9% of the heat capacity. Half is carried by phonons that are faster than 1.2 km/s, and half by those that live longer than 0.26 ps. These medians follow whichever modes still carry the heat, so more scattering can raise them.", "By frequency, in steps of 25 cm⁻¹ from zero, the shares of the heat are 27, 15, 22, 19, 4, 0, 0, 5 and 3%, with 4% above 225. By branch, counted from the lowest at each wavevector, the first 6 carry 9, 14, 3, 2, 2 and 2%, and the other 30 together 68%.", "These are the 8 modes with the largest shares of the heat on this mesh of 810 wavevectors, each with its number of equivalent wavevectors, its frequency, speed and lifetime, and their joint share: branch 2 at q = (1/5, 0, 0), ×2, 8 cm⁻¹, 1.4 km/s, 5.6 ps, 2.5%; branch 2 at q = (0, 1/9, 0), ×2, 7 cm⁻¹, 1.3 km/s, 4.7 ps, 1.8%; branch 2 at q = (1/5, 1/9, 1/9), ×8, 13 cm⁻¹, 1.4 km/s, 1.4 ps, 1.7%; branch 2 at q = (1/5, 1/9, 0), ×4, 11 cm⁻¹, 1.4 km/s, 2.0 ps, 1.4%; branch 2 at q = (1/5, 0, 1/9), ×4, 12 cm⁻¹, 1.5 km/s, 1.5 ps, 1.2%; branch 1 at q = (1/5, 1/9, 0), ×4, 10 cm⁻¹, 1.2 km/s, 2.0 ps, 1.2%; branch 1 at q = (0, 1/9, 0), ×2, 7 cm⁻¹, 1.2 km/s, 4.0 ps, 1.1%; branch 13 at q = (1/5, 2/9, 1/3), ×8, 71 cm⁻¹, 2.2 km/s, 0.45 ps, 1.1%. The modes nearest Γ also stand for the longer waves that the mesh misses, so their shares, and those of the lowest frequencies, depend on the mesh. The four-phonon rates are sampled at random, so the lifetime and share of a mode that is scattered mostly that way can be far off.", "It would be 15% higher without four-phonon scattering, the same with one isotope of each element, and the same by relaxation times, which treat every collision as resisting the flow. Tunnelling between modes gives 92% of it, or 0.34 W/(m K), which is left out of the shares of the heat above. In grains of 100 nm, whose walls scatter every phonon, it is 0.36 W/(m K), or 100% as much. Of the heat in those grains, tunnelling aside, half is carried below 67 cm⁻¹ and nine tenths below 189, and the lowest three branches carry 26%. With the bulk crystal's tunnelling, the conductivity within such a grain is 0.34 W/(m K) along a, 0.37 along b and 0.38 along c. Tunnelling isn't calculated again for the mean values without four-phonon scattering, with one isotope of each element and in grains, but is held at 0.34 W/(m K).", "By the fitted force constants, the lowest optical mode at Γ is 20 cm⁻¹, with 74% of its kinetic energy on Ag and 14% on S; and the lowest mode of the waves that double the cell, at q = (0, 0, 1/2), is 5 cm⁻¹, with 80% of its kinetic energy on Ag and 12% on S. Under 40 cm⁻¹ the fit can be off by tens of cm⁻¹, and can hide a weak instability.", "At 600 K its phonons are strongly damped. Heat then also shifts their frequencies, which is left out, and can change the value by a third or more.", "In its harmonic spectrum, by frozen waves, a mode at Γ or on the zone's boundary is too soft, beside the calculation's noise, to be sure of its frequency or that it's real."]}, "run_times": {"this_property": ["Drawing of randomly displaced supercells: 2 s on 4 vCPUs (AMD EPYC).", "r²SCAN+rVV10 single point, 40 runs: from 55 s (36 atoms, 3×3×3 k-mesh) to 6.5 min (48 atoms, 24 k-points) on 4 vCPUs, summing to 86 min.", "r²SCAN+rVV10 single point, 70 runs: from 21 s (36 atoms, 3×3×3 k-mesh) to 74 s (60 atoms, 25 k-points) on 16 vCPUs, summing to 43 min.", "r²SCAN+rVV10 single point, 12 runs: from 3 s (36 atoms, 3×3×3 k-mesh) to 4 s (60 atoms, 24 k-points) on one H100 GPU, summing to 43 s.", "r²SCAN DFPT permittivity and Born charges with their ground state (12 atoms, 128 k-points, further k-points of its own for the field's response): 89 s on 16 vCPUs (AMD EPYC).", "phono3py and FourPhonon, phonon Boltzmann transport with three-phonon scattering and randomly sampled four-phonon processes, after a fit of force constants to given forces (12 atoms, 810 three-phonon q-points): 3.8 min on 16 vCPUs (AMD EPYC).", "Together these used 19 vCPU-hours and 43 s of an H100."]}}